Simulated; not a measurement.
{"formula": "CaCu3Mn4O12", "space_group": "Im-3", "property": "electronic permittivity and Born charges", "method": {"name": "HSE06 perturbation theory, with the ions held, on the structure from r²SCAN+U (U = 1.7 eV on Mn), in its magnetic order", "program": "dft", "known_error": "In our tests of HSE06 on 15 magnetic insulators, beside four in which it gave no value or didn't finish, the electronic permittivity was typically 6% from the measured one, and no crystal's mean error was much over 10%, except in two compounds of Eu, whose values were 20 and 51% too high."}, "notes": ["The indices and the reflectance, at normal incidence, hold well below the gap and above the vibrations, and the polarisability is by Clausius and Mossotti's relation.", "Tensors have x along a and y in the plane of a and b, and a Born tensor is that of the atom at its site's listed position, with a row for each direction of the field.", "The structure's stability wasn't tested in HSE06.", "The remaining notes are on the crystal's structure and ground state.", "r²SCAN binds monovalent Cu in oxides too weakly against divalent Cu and the metal, by about 0.1 eV for each Cu atom in our test against measurement. So it makes Cu₂O unstable against CuO and Cu, though the real one is stable.", "r²SCAN+U can choose the wrong magnetic order, or give one to a crystal that really has none."], "caution": "Some of these results are doubtful; see the notes after them.", "structure": {"cell": {"a": 7.2}, "sites": [["Ca", "2a", 0, 0, 0], ["Cu", "6b", 0, 0.5, 0.5], ["Mn", "8c", 0.25, 0.25, 0.25], ["O", "24g", 0, 0.1813, 0.302]], "relaxed_in": "r²SCAN+U (U = 1.7 eV on Mn)", "starting_structure": "a measured one from the Crystallography Open Database"}, "values": {"electronic_permittivity": 7.93, "refractive_index": 2.82, "principal_refractive_indices": [2.817, 2.817, 2.817], "birefringence": 0.0, "reflectance_below_the_gap": 0.227, "electronic_polarisability_Å3_per_formula_unit": 31.1, "electronic_permittivity_tensor": [[7.93, 0, 0], [0, 7.93, 0], [0, 0, 7.93]], "born_charges_e": [{"site": "Ca", "mean": 2.49}, {"site": "Cu", "mean": 1.93, "tensor": [[2.53, 0, 0], [0, 0.86, 0], [0, 0, 2.4]]}, {"site": "Mn", "mean": 5.69, "tensor": [[5.69, 1.11, -0.63], [-0.63, 5.69, 1.11], [1.11, -0.63, 5.69]]}, {"site": "O", "mean": -2.59, "tensor": [[-4.72, 0, 0], [0, -1.52, -0.05], [0, 0.2, -1.52]]}]}, "ground_state": {"method": "r²SCAN+U", "program": "dft", "energy_above_hull_meV_per_atom": 1, "magnetic_order": "ferrimagnetic"}, "notes_on_the_results": {"notes": ["Where the gap without exact exchange is narrow or closed, as it is here, HSE06's electronic permittivity can be far off.", "The remaining notes are on the crystal's structure and ground state.", "The crystal has moments on Cu, which has no U, and in our tests on such compounds so narrow a gap in r²SCAN+U was typically a seventh of HSE06's."]}, "run_times": {"this_property": ["HSE06 single point (20 atoms, 4×4×4 k-mesh, spin-polarised): 97 s on 16 vCPUs (AMD EPYC).", "HSE06 DFPT permittivity and Born charges with their ground state (20 atoms, 4×4×4 k-mesh, 6×6×6 k-mesh for the field's response in a reduced basis, 2×2×2 k-mesh for the exact exchange in that response, spin-polarised): 12 min on 32 vCPUs (AMD EPYC).", "Together these used 6.8 vCPU-hours."]}}